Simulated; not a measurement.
{"formula": "LaPdBeN", "space_group": "P4/nmm", "property": "plasma frequency and Fermi velocity", "method": {"name": "r²SCAN", "program": "The DFT code and BoltzTraP2 26.3.1", "known_error": "In our tests on 28 metals, its plasma frequencies missed the measured ones by 13% in the median and were mostly too high, most of all in the magnets Fe and FeSn, at 1.7 and 2.6 times the measured."}, "notes": ["BoltzTraP2 interpolated the bands from 168 irreducible k-points. The sums over the Fermi surface are at 300 K, without spin–orbit coupling. The plasma frequency is Drude's, unscreened. All electrons are taken to have one mean free path λ, which isn't calculated. Correlations that make electrons heavier are left out."], "structure": {"origin_choice": 2, "cell": {"a": 3.894, "c": 8.041}, "sites": [["La", "2c", 0.25, 0.25, 0.3396], ["Pd", "2a", 0.75, 0.25, 0], ["Be", "2c", 0.25, 0.25, 0.8409], ["N", "2c", 0.25, 0.25, 0.6416]], "relaxed_in": "r²SCAN", "starting_structure": "a calculated one from the Alexandria database"}, "values": {"plasma_frequency_eV": 4.64, "rms_fermi_velocity_1e5_m_per_s": 7.2, "resistivity_times_mean_free_path_1e-16_ohm_m2": 17.1, "lowest_plasma_frequency_eV": 4.1, "highest_plasma_frequency_eV": 4.89, "resistivity_times_mean_free_path_along_best_axis_1e-16_ohm_m2": 15.6, "resistivity_times_mean_free_path_along_worst_axis_1e-16_ohm_m2": 21.0}, "ground_state": {"method": "r²SCAN", "program": "dft", "energy_above_hull_meV_per_atom": 0, "magnetic_order": "none"}, "notes_on_the_results": {"notes": ["The plasma frequency is 4.89 eV in the ab plane and 4.10 along c, with a root mean square of 4.64. On their own k-mesh, these sums have 0.24 states per eV and atom at the Fermi level.", "The resistivity times λ is 15.6 × 10⁻¹⁶ Ω m² in the ab plane and 21.0 along c, with a harmonic mean of 17.1."]}, "run_times": {"this_property": ["r²SCAN single point with band energies, 2 runs (8 atoms, 384 k-points): 15 s (bands at 72 k-points) and 23 s (bands at 168 k-points) on 4 vCPUs (Intel Xeon).", "r²SCAN single point with band energies (8 atoms, 384 k-points, bands at 320 k-points): 8 s on 16 vCPUs (Intel Xeon).", "BoltzTraP2, band interpolation and Boltzmann transport, 2 runs (8 atoms, 3 bands): 9 s (72 irreducible k-points) and 10 s (168 irreducible k-points) on 4 vCPUs (Intel Xeon).", "Together these used 5.9 vCPU-minutes."]}}